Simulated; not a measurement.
{"material": "amorphous Ga₃₀As₂₁Se₄₉", "family": "selector and phase-change alloys", "design": {"base": "Se", "second": "As", "second_percent": 21, "third": "Ga", "third_percent": 30, "fourth": null, "fourth_percent": 0}, "nominal_atomic_percent": {"As": 21.0, "Ga": 30.0, "Se": 49.0}, "method": "A learned potential (a NEP) cooled 6 melts of about 100 atoms (starting temperature 1200 K) at 0.7 K/ps, under 0.3 GPa, and another, PET-MAD, annealed them. r²SCAN+rVV10 then relaxed each glass's atoms and volume at 0 K. The melts were cooled under a load, which was chosen to bring six trial glasses near their measured densities. So fast a quench leaves more disorder than a real glass has, and the composition may really crystallise or unmix. VASP then calculated the cells in r²SCAN+rVV10 at one k-point, without spin. A learned potential proposes how the ions follow a strain or a field, and directions in which it slides are pinned. That can leave one cell's modulus a fifth too high. The moduli are Voigt's averages, an upper bound. Neighbours are counted within 0.4 Å of the sum of their covalent radii but not across four-membered rings, and their means are over the atoms. The mean bond length averages each kind of bond's median. The formation energy is from the elements' crystals and molecules, with no correction. The electrons' responses are plain r²SCAN's. The spectrum is of independent electrons on a finer mesh, with the empty bands raised by HSE06's shift. Tauc's line is fitted where α is 100,000 to 400,000 per cm. The index is at 1550 nm, from that spectrum alone. The index leaves out the defects' absorption, below the Tauc gap or under 0.25 eV in r²SCAN. A nearly gapless cell's index can be a fifth from the others'.", "check_against_measurements": {"summary": "Against measurements on chalcogenide films and glasses, this method's mean error, and its root-mean-square error in a change, were: density 3% low and 4% (32 cases, and 1 with no value); Young's modulus 14% low and 20% (32 cases); index 7% high and 11% (18 cases); dielectric constant κ 4% high and 24% (8 cases, and 2 with no value); Tauc gap 22% low and 29% (27 cases). Over amorphous materials of all sorts, they were 1% high and 2% for 50 bond lengths, and 1% high and 13% for 53 coordination numbers. Between like materials the Tauc gap did no better than predicting no change. There were too few cases to judge dielectric constant κ. No formation energy or thermal conductivity was compared.", "properties": {"density": {"bar": "met", "least_change_taken_as_resolved": "10%"}, "Young's modulus": {"bar": "missed, with an error in a change of 20%, against a bar of 13% and 44% for predicting no change", "least_change_taken_as_resolved": "22%"}, "refractive index": {"bar": "missed, with an error in a change of 11%, against a bar of 3.5% and 22% for predicting no change", "least_change_taken_as_resolved": "13%"}, "mean bond length": {"bar": "missed, with an error in a change of 2.7% among films, against a bar of 2% and 22% for predicting no change", "least_change_taken_as_resolved": "4%"}, "mean coordination number": {"bar": "missed, with an error in a change of 13% (15% among films), against a bar of 10% and 69% for predicting no change", "least_change_taken_as_resolved": "17%"}}, "failed": {"Tauc gap, between like materials": "an error in a change of 29%, against a bar of 9% and 24% for predicting no change"}}, "remarks": ["Tauc's line is fitted to the cells' mean r²SCAN spectrum of independent electrons, raised by that much, where α is 100,000 to 400,000 cm⁻¹."], "density_g_per_cm3": {"mean": 4.735, "standard_error": 0.05, "cells": 6}, "youngs_modulus_gpa": {"mean": 35.176, "standard_error": 1.341, "cells": 6}, "refractive_index": {"mean": 2.741, "standard_error": 0.052, "cells": 4}, "static_dielectric_constant": {"mean": 11.307, "standard_error": 0.851, "cells": 4}, "tauc_gap_ev": {"mean": 1.606, "standard_error": 0.081, "cells": 4}, "mean_coordination": {"mean": 3.12, "standard_error": 0.014, "cells": 6}, "mean_bond_length_angstrom": {"mean": 2.453, "standard_error": 0.002, "cells": 6}, "formation_energy_ev_per_atom": {"mean": -0.409, "standard_error": 0.006, "cells": 6}, "neighbours": {"As": {"As": {"number": 1.794, "median_distance_angstrom": 2.489}, "Ga": {"number": 0.556, "median_distance_angstrom": 2.485}, "Se": {"number": 0.81, "median_distance_angstrom": 2.437}}, "Ga": {"As": {"number": 0.389, "median_distance_angstrom": 2.485}, "Se": {"number": 3.617, "median_distance_angstrom": 2.447}}, "Se": {"As": {"number": 0.347, "median_distance_angstrom": 2.437}, "Ga": {"number": 2.214, "median_distance_angstrom": 2.447}}}, "spectrum": {"note": "Near and below the gap it includes the defect states that so fast a quench leaves.", "photon_energy_ev": [0.6, 1.1, 1.6, 2.1, 2.6, 3.1, 3.6, 4.1, 4.6], "epsilon_2": [0.011, 0.875, 0.966, 1.544, 3.233, 5.198, 6.702, 8.21, 9.442]}, "notes_on_the_results": {"remarks": ["HSE06's highest filled and lowest empty levels at Γ, which may be a defect's, lie 0.84, 0.92, 0.86, 1.86 eV apart in the cells. It puts the six levels on each side of the gap 0.48 eV further apart, on average, than r²SCAN does.", "The cells' own indices are 2.782, 2.792, 2.803, 2.580, and those cells' mean density is 4.687 g/cm³."]}, "run_times": ["melt and quench on a learned NEP in LAMMPS, and an anneal on PET-MAD-S 1.6, 6 runs (98 to 102 atoms): 813 to 1,513 s each on 4 vCPUs (AMD EPYC, Intel Xeon).", "r²SCAN+rVV10 relaxation in VASP, 6 runs (98 to 102 atoms): 368 to 935 s each on 16 vCPUs (AMD EPYC, Intel Xeon).", "r²SCAN response to a field in VASP, 4 runs (98 to 102 atoms): 1,291 to 2,281 s each on 16 vCPUs (AMD EPYC, Intel Xeon).", "r²SCAN+rVV10 force constants in VASP, 4 runs (98 to 102 atoms): 375 to 735 s each on 16 vCPUs (AMD EPYC, Intel Xeon).", "r²SCAN+rVV10 elastic constants in VASP, 6 runs (98 to 102 atoms): 665 to 1,028 s each on 16 vCPUs (AMD EPYC, Intel Xeon).", "HSE06 levels in VASP, 4 runs (98 to 102 atoms): 132 to 226 s each on 16 vCPUs (AMD EPYC, Intel Xeon).", "r²SCAN optical spectrum in VASP, 4 runs (98 to 102 atoms): 337 to 435 s each on 16 vCPUs (AMD EPYC, Intel Xeon)."]}